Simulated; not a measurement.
{"material": "amorphous Si₀.₅Ta₀.₅O₁.₉₃N₀.₂₁ on GaN", "family": "amorphous insulators on GaN and silicon carbide", "design": {"channel": "GaN", "host": "Si", "guest": "Ta", "share": 0.5, "nitrogen": 0.1}, "what": "band alignment of amorphous Si₀.₅Ta₀.₅O₁.₉₃N₀.₂₁ on GaN(0001)", "method": "The line-up is the mean of 10 stacks in r²SCAN, and the insulator's edges are the median of 6 vibrating cells in dielectric-dependent PBE0. All were quenched with the learned potential PET-MAD. The channel's edges are HSE06's, with spin–orbit coupling. The code is our DFT code, but for the channel's lattice and spin–orbit shift and the permittivity, which are VASP's. The interfaces are abrupt, with no interlayer. A stack has a gap if r²SCAN gives it over 0.3 eV at its one k-point. The others are averaged in, and the barriers are unsound if they are the majority. The optical permittivity is from r²SCAN in VASP.", "check_against_measurements": {"summary": "Barriers for holes were compared with 18 photoemission values from three groups, mostly of simple oxides on GaN. A change of insulator within one group's values was 0.63 eV off, against 1.03 eV for predicting no change, but among the metal oxides alone it was hardly better than predicting no change. Barriers for electrons failed the same check (1.6 eV off, no better than no change), and oxynitrides, the interface's own dipole and the other properties are unchecked.", "properties": {"barrier for holes": {"bar": "missed, with an error in a change of 0.63 eV, where 0.5 was allowed and predicting no change gives 1.03", "least_change_taken_as_resolved": "0.65 eV"}}, "failed": {"barrier for electrons": "an error in a change of 1.63 eV, against a bar of 0.50 and 1.60 for predicting no change"}}, "known_limit": "Against 12 measured cases on GaN and SiC, ten of this method's conduction edges were within about 0.8 eV, as often high as low. MgO's was about 3 eV too low, and that of an oxide of Al and Ti 1.5 eV too high. So a change in the barrier for electrons between insulators was no better than predicting none.", "caveats": ["By our own rule, a cell is partly crystallised if its cations' strongest Bragg peak is over half a perfect crystal's. Glassy ones have 0.15 to 0.4 of it, and some lie between.", "The hybrid's gaps of these glasses can miss those of real films by about 2 eV either way. Silica's is 9.9 eV against a measured 8.9 (Afanas'ev and Stesmans, 2000), and MgO's barriers on GaN are 2.3 eV for holes and 0.1 for electrons, against a measured 1.2 and 2.8 (Supardan and colleagues, 2019)."], "against_photoemission": "This very pair wasn't compared. In the check's SiO₂ on GaN, the barrier for holes is within 0.1 eV of the median of 2 series of measurements (whose values span 1.2 eV). In the check's Ta₂O₅ on GaN, the insulator's conduction edge over the channel's valence edge is 0.78 eV above one group's measured value, and the barrier for holes is 0.44 eV above one group's measured value. Nitrogen moves the valence edge, and this design may miss by another amount.", "percent_of_stacks_with_a_gap": 100.0, "channel_gap_ev": 3.154, "values": {"electron_barrier_ev": 1.701, "hole_barrier_ev": 1.297, "insulator_gap_ev": 6.152, "density_g_cm3": 4.773, "optical_permittivity": 3.144}, "standard_errors_of_sampling": {"electron_barrier_ev": 0.224, "hole_barrier_ev": 0.209, "insulator_gap_ev": 0.096, "density_g_cm3": 0.083, "optical_permittivity": 0.05}, "partly_crystallised_but_counted_with_the_rest": {"stacks": "0 of 10", "cells_of_the_glass": "0 of 6"}, "definitions": "The barrier for holes is the channel's valence edge less the insulator's, and that for electrons is the insulator's conduction edge less the channel's. By our own rule, the glass's valence edge passes over one filled level for every 20 anions, which in oxides usually puts it 0.2 to 0.7 eV under the highest, and with nitrogen can put it further. Its conduction edge passes over up to as many empty levels that are spread over fewer than ten atoms.", "run_times": ["r²SCAN and HSE06 on the channel's crystal in our DFT code (4 atoms): 11 s on 16 vCPUs (Intel Xeon).", "melt, quench and vibrations of the glass with PET-MAD, 6 runs (107 atoms): 2,102 to 2,209 s each on 4 vCPUs (AMD EPYC).", "r²SCAN relaxation of the glass in our DFT code, 6 runs (107 atoms): 176 to 230 s each on 16 vCPUs (AMD EPYC, Intel Xeon).", "levels of the glass in our DFT code, once with HSE06 and twice with dielectric-dependent PBE0, 6 runs (107 atoms): 232 to 495 s each on 16 vCPUs (AMD EPYC, Intel Xeon).", "melt and quench of the insulator on the channel with PET-MAD, 10 runs (290 atoms): 1,155 to 1,581 s each on 16 vCPUs (AMD EPYC).", "r²SCAN relaxation of the stack in our DFT code, 10 runs (380 atoms): 465 to 951 s each on 16 vCPUs (AMD EPYC, Intel Xeon)."]}